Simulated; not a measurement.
{"formula": "AgZr2(PO4)3", "space_group": "R-3c", "property": "orbital make-up of the electronic states", "method": {"name": "r²SCAN, with Löwdin's projections of the states", "program": "our DFT code", "known_error": "In our tests on 61 crystals, our DFT code and VASP agreed within 0.05 eV on a centre and 1 point on a share nine times in ten, but another choice of orbitals often changes a share by 10 to 60% of itself, and typically moves a centre by 0.1 eV, or by 0.3 for an early metal's d and 0.7 for a metal's p."}, "notes": ["Our DFT code projects the states on free atoms' orbitals, made orthogonal by Löwdin's method, and our own script averages over energy, so counts and shares are approximate.", "A shell's centre is the mean energy of the middle 80% of its filled states, over all its element's atoms, and its marks are the means around their 10% and 90% points. Its count includes its share of the bonds, so a formally empty shell has one too.", "What a shell has below the lowest energy that is counted, as in the 2s bands of N, O and F, is left out, so its count can be short.", "Energies are from the valence-band top, and states are counted down to −12 eV. A shell may have gaps between its marks, so its centre is a mean and needn't be a level. Weight in a distant band can pull a mark far out, and the centre too.", "The shares of the highest filled and the lowest empty state are means over any states that are degenerate with them. Those within 0.3 eV can differ, since a flatter band nearby can outweigh that state.", "The rest of the states lies in shells that aren't named, such as most elements' outer s, or in no orbital, as between the atoms. At the lowest empty state it is so large that the named shells are a poor description. Most metals' empty p shells aren't projected on, so their neighbours' counts and shares take in part of that weight.", "The remaining notes are on the crystal's structure and ground state.", "r²SCAN puts Cu's and Ag's filled d levels too high, so such a compound's gap is typically 0.8 to 1.5 eV too narrow, and can close."], "values": {"filled_shells": {"Ag 4d": {"electrons_per_atom": 10.0, "centre_eV": -0.88, "lower_mark_eV": -2.2, "upper_mark_eV": -0.1}, "Zr 4d": {"electrons_per_atom": 1.7, "centre_eV": -4.55, "lower_mark_eV": -7.9, "upper_mark_eV": -1.8}, "P 3p": {"electrons_per_atom": 1.0, "centre_eV": -5.64, "lower_mark_eV": -6.6, "upper_mark_eV": -3.0}, "O 2p": {"electrons_per_atom": 5.0, "centre_eV": -3.33, "lower_mark_eV": -6.8, "upper_mark_eV": -1.1}}, "shares_within_0.3_eV_of_the_valence_band_top_percent": {"Ag 4d": 64, "O 2p": 33, "Zr 4d": 1, "the rest": 2}, "shares_within_0.3_eV_of_the_conduction_band_bottom_percent": {"Zr 4d": 72, "O 2p": 8, "P 3p": 5, "the rest": 15}, "shares_of_the_highest_filled_state_percent": {"Ag 4d": 56, "O 2p": 42, "the rest": 2}, "shares_of_the_lowest_empty_state_percent": {"O 2p": 4, "Zr 4d": 1, "the rest": 95}}, "structure": {"cell": {"a": 8.877, "c": 22.802}, "sites": [["Ag", "6b", 0, 0, 0], ["Zr", "12c", 0, 0, 0.1449], ["P", "18e", 0.2896, 0, 0.25], ["O", "36f", 0.0156, 0.1992, 0.1951], ["O", "36f", 0.0248, 0.1957, 0.9127]], "relaxed_in": "r²SCAN", "starting_structure": "a calculated one from the Materials Cloud three-dimensional crystals database, as copied in the data set Massive Atomic Diversity"}, "ground_state": {"method": "r²SCAN", "program": "our DFT code", "energy_above_hull_meV_per_atom": 0, "magnetic_order": "none"}, "run_times": {"this_property": ["Our DFT code, r²SCAN single point with density of states (36 atoms, 4×4×4 k-mesh, 8×8×8 k-mesh for the density of states): 41 s on 16 vCPUs (AMD EPYC)."]}}